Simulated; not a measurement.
{"formula": "Cu3GaAl2Se6", "space_group": "C2", "property": "point defect", "of": {"defect": "Cu on Ga's site"}, "method": {"name": "HSE06 supercell at one k-point, with the atoms held where r²SCAN left them after a search in PBEsol, and corrected for its size", "program": "VASP 6.6.1, with our DFT code for the band gap and the permittivities, and pydefect 0.10.1 for the correction", "known_error": "This sort of defect wasn't checked systematically, but donors' levels deeper than 0.1 eV were 0.3 eV from measured ones on average, and anion vacancies' 0.5 eV."}, "notes": ["Charges from +2 to −4 were calculated, in a supercell of 72 atoms whose images lie 11.1 Å apart. There, at one mean-value k-point, away from Γ, VASP relaxed 20 defect structures with PBEsol, and then, with r²SCAN, the best at each charge that the defect held. A relaxation stops, often at its first step in the second functional, once it is predicted to gain under 4 meV more in the first or 8 meV in the second, and that gain is counted. One that runs out of steps may have up to 50 meV left. The size correction (after Kumagai and Oba) uses a static permittivity of 9.6 to 10.1 by axis.", "Where Cu has a partly filled d or f shell, its levels are less sure, since its structures and spins are r²SCAN's, and a hybrid too can misplace such a shell.", "Each charge's spin was chosen in PBEsol, at a k-point that splits degenerate levels, so a higher one may be the true one. Only the nearest neighbours are listed, so longer bonds may be left out.", "The remaining notes are on the crystal's structure and ground state.", "r²SCAN puts Cu's and Ag's filled d levels too high, so such a compound's gap is typically 0.6 to 1.1 eV too narrow, and can close."], "caution": "Some of these results are doubtful; see the notes after them.", "values": {"host_band_gap_eV": 1.91, "stable_charges": [0, -1, -2], "transition_levels": [{"charges": "0/-1", "above_valence_band_eV": null, "below_conduction_band_eV": null}, {"charges": "-1/-2", "above_valence_band_eV": 0.91, "below_conduction_band_eV": 1.0}]}, "structure": {"cell": {"a": 7.919, "b": 11.061, "c": 12.521, "beta": 108.43}, "sites": [["Cu", "2a", 0, 0, 0], ["Cu", "2b", 0, 0.2517, 0.5], ["Cu", "4c", 0.1665, 0.5008, 0.3336], ["Cu", "4c", 0.1666, 0.75, 0.8328], ["Ga", "4c", 0.1668, 0.2505, 0.8337], ["Al", "2a", 0, 0.5005, 0], ["Al", "2b", 0, 0.7507, 0.5], ["Al", "4c", 0.1669, 1.0006, 0.3334], ["Se", "4c", 0.0822, 0.6245, 0.1665], ["Se", "4c", 0.0814, 0.8758, 0.6656], ["Se", "4c", 0.0834, 0.3765, 0.6662], ["Se", "4c", 0.0845, 0.1244, 0.1669], ["Se", "4c", 0.25, 0.3762, 0.0013], ["Se", "4c", 0.2495, 0.626, 0.5011]], "relaxed_in": "r²SCAN", "starting_structure": "a guess, made by putting other elements into another crystal's structure, and relaxing or resizing it with learned potentials"}, "ground_state": {"method": "r²SCAN", "program": "our DFT code", "energy_above_hull_meV_per_atom": 1, "magnetic_order": "none"}, "notes_on_the_results": {"notes": ["VASP then ran HSE06 on four of the defect's structures and on the perfect cell, with the atoms held. Those are the states that were stable in r²SCAN or might become so, and the hybrid hasn't tested any other charge. The valence-band top is the perfect cell's highest level, moved by r²SCAN's step from its k-point to the true top, and the gap of 1.9 eV is HSE06's by our DFT code.", "A carrier that is widely spread in r²SCAN isn't shown to be localised in the hybrid. In so small a cell its exchange with itself and the size correction then make its level too deep, so that isn't settled. In our tests such acceptors came out 0.15 to 0.35 eV deeper than measured.", "As the Fermi level rises through the gap, the defect's charge goes from 0 to −1, then −2. (0/−1) isn't settled, and came out 0.33 eV above the valence-band top and 1.59 eV below the conduction-band bottom. (−1/−2) lies 0.91 eV above the valence-band top and 1.00 eV below the conduction-band bottom. No positive state was found to be stable in the gap (though the crossing (+1/0) lies only 0.07 eV inside the valence band).", "Counting from the valence-band top, the study from r²SCAN's energies, in the same gap, has (0/−1) at 0.18 eV; (−1/−2) at 1.33 eV.", "At a charge of −2, it has 4 Se at 2.41 Å, where Ga had 4 Se at 2.43 Å. At a charge of −1, with one unpaired electron, it has 4 Se at 2.40 Å, where Ga had 4 Se at 2.43 Å. At a charge of 0, with two unpaired electrons and 31% of the atoms' spin on one Cu and two Se, it has 4 Se at 2.39 to 2.42 Å, where Ga had 4 Se at 2.43 Å."]}, "run_times": {"this_property": ["Our DFT code, r²SCAN single point (24 atoms, 24 k-points): 23 s on 4 vCPUs (AMD EPYC).", "Our DFT code, HSE06 single point with band energies (24 atoms, 45 k-points, bands at 1 k-point): 8.0 min on 32 vCPUs (AMD EPYC).", "Our DFT code, r²SCAN single point with band energies (24 atoms, 45 k-points, bands at 4 k-points): 18 s on 16 vCPUs (AMD EPYC).", "Our DFT code, r²SCAN DFPT Γ-point phonons, permittivity and Born charges with their ground state (24 atoms, 45 k-points, 192-point k-mesh for the density and further k-points of its own for the field's response): 12 min on 16 vCPUs (AMD EPYC).", "pydefect, finite-size charge corrections, 23 runs: 2 to 4 s each on 4 vCPUs, summing to 64 s.", "Its runs, timed or not, include those on the perfect crystal, and the semilocal search for the defect's structures."]}}